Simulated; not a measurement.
{"formula": "CsNbSBr4", "space_group": "C2", "property": "spin–orbit splittings at the band edges", "method": {"name": "r²SCAN with spin–orbit coupling", "program": "dft", "known_error": "In our tests on 11 semiconductors with no atom heavier than tellurium, r²SCAN's split-off energies were typically 5% under the measured ones (in Carrier and Wei, arXiv:cond-mat/0403409), while its gaps are usually too narrow, and its spin splittings have had only one test against measurement (Sakano et al., arXiv:1205.3005)."}, "notes": ["The bands, and so the gap, were made self-consistent with spin–orbit coupling, with no atom moved.", "Coordinates of k are in the reciprocal axes of the conventional cell.", "The remaining notes are on the crystal's structure and ground state.", "The gap of a halide in r²SCAN+rVV10 is typically 25 to 35% too narrow, by our tests."], "caution": "The crystal's structure or ground state is in some doubt; see the notes after the results.", "values": {"r²SCAN_gap_without_the_coupling_eV": 1.99, "r²SCAN_gap_with_the_coupling_eV": 1.93, "valence_top_at": "near k = (0.75, 0.42, 0.08)", "conduction_bottom_at": "zone-boundary point k = (1, 0, 0)", "valence_spin_splitting_meV": 39, "conduction_spin_splitting_meV": 0, "conduction_spin_splitting_coefficient_α_eV_Å": 0.07}, "structure": {"cell": {"a": 11.919, "b": 5.409, "c": 7.453, "beta": 110.03}, "sites": [["Cs", "2a", 0, 0, 0], ["Nb", "2b", 0, 0.4113, 0.5], ["S", "2b", 0, 0.0142, 0.5], ["Br", "4c", 0.152, 0.5076, 0.3429], ["Br", "4c", 0.1605, 0.5091, 0.8207]], "relaxed_in": "r²SCAN+rVV10", "starting_structure": "a calculated one, made by putting other elements into a structure from the Materials Project or the Crystallography Open Database and relaxing it with the learned potential PET-OMat"}, "ground_state": {"method": "r²SCAN+rVV10", "program": "dft", "energy_above_hull_meV_per_atom": 27, "magnetic_order": "none"}, "notes_on_the_results": {"notes": ["Without the coupling, neither edge is a threefold level that lies clear of the other bands, so no split-off energy is given.", "Spins at the valence edge: the band's two branches lie 39 meV apart. The edge is a valley away from the k-points at which time reversal makes them meet, so it has no linear coefficient. Of such points the band comes nearest to the edge at the zone-boundary point k = (0.5, 0.5, 0), 36 meV lower, near which its branches part by 2αk, with α of 0.23 eV Å roughly along [0 3 −1] and 0.07 across it.", "Spins at the conduction edge: the band's two branches lie within 1 meV of each other. Near the zone-boundary point k = (1, 0, 0) they part by 2αk, with a linear coefficient α of 0.07 eV Å along [1 0 0] and next to nothing across it. The spins keep mostly to one axis, along [1 0 −3]. Their component along it makes up 97% of their squared length, with each direction of k weighted by its splitting squared. Rashba's pattern makes up 19% of the spins' squared length, with the same weights.", "The remaining notes are on the crystal's structure and ground state.", "The crystal's strongest bonds, judged by their lengths, formed layers before its relaxation, and now form a three-dimensional network."]}, "run_times": {"this_property": ["r²SCAN single point, 2 runs (7 atoms): 11 s (36 k-points) and 16 s (200 k-points) on 4 vCPUs (Intel Xeon Platinum 8488C).", "r²SCAN single point with band energies, 4 runs (7 atoms, 36 k-points): from 6 s (bands at 15 k-points) to 11 s (bands at 88 k-points) on 4 vCPUs (Intel Xeon), summing to 32 s.", "r²SCAN+SOC single point with band energies (7 atoms, 36 k-points, with a search for the band edges over many further k-points): 16 s on 16 vCPUs (AMD EPYC).", "Together these used 8.2 vCPU-minutes."]}}